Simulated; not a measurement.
{"formula": "Cu3TaTeSe2S", "space_group": "Cm", "property": "electric field gradients and quadrupole couplings", "method": {"name": "r²SCAN", "program": "dft", "known_error": "In our tests on 74 crystals, 83 quadrupole couplings of various elements lay typically 10% from the measured ones, and within 25% four times in five, though small ones can be far off."}, "notes": ["The gradients are for atoms at rest. Vzz is the tensor's principal value of largest size. A coupling is the size of eQVzz/h, for the isotope's tabulated quadrupole moment Q (Stone, IAEA, INDC(NDS)-0833, 2021). A site's number counts its element's sites in the structure's order.", "Spin–orbit coupling is left out, which can move the gradients at and beside Ta and Te. In our tests it moved some heavy elements' by next to nothing, and Bi's in Bi₂Se₃ by over half.", "The remaining notes are on the crystal's structure and ground state.", "r²SCAN puts Cu's and Ag's filled d levels too high, so such a compound's gap is typically 0.6 to 1.1 eV too narrow, and can close."], "values": {"sites": {"Cu1": {"Vzz_1e21_V_per_m2": -1.48, "asymmetry": 0.17, "Vzz_axis": "along c", "isotope": "63Cu", "quadrupole_coupling_size_MHz": 7.87, "highest_NQR_line_MHz": 3.95}, "Cu2": {"Vzz_1e21_V_per_m2": -1.57, "asymmetry": 0.14, "Vzz_axis": "at 45° to its shortest bond (to S)", "isotope": "63Cu", "quadrupole_coupling_size_MHz": 8.36, "highest_NQR_line_MHz": 4.19}, "Ta": {"Vzz_1e21_V_per_m2": 4.59, "asymmetry": 0.71, "isotope": "181Ta", "quadrupole_coupling_size_MHz": 352, "highest_NQR_line_MHz": 71.4}, "Te": {"Vzz_1e21_V_per_m2": -7.74, "asymmetry": 0.24}, "Se": {"Vzz_1e21_V_per_m2": -8.32, "asymmetry": 0.13}, "S": {"Vzz_1e21_V_per_m2": -4.82, "asymmetry": 0.01, "isotope": "33S", "quadrupole_coupling_size_MHz": 8.09, "highest_NQR_line_MHz": 4.05}}}, "structure": {"cell": {"a": 8.033, "b": 8.074, "c": 5.712, "beta": 92.48}, "sites": [["Cu", "2a", 0, 0, 0], ["Cu", "4b", 0.2443, 0.2432, 0.4933], ["Ta", "2a", 0.992, 0, 0.4983], ["Te", "2a", 0.7204, 0, 0.2189], ["Se", "4b", 0.4995, 0.2533, 0.7441], ["S", "2a", 0.2235, 0, 0.2729]], "relaxed_in": "r²SCAN", "starting_structure": "a calculated one from the Materials Project"}, "ground_state": {"method": "r²SCAN", "program": "dft", "energy_above_hull_meV_per_atom": 0, "magnetic_order": "none"}, "notes_on_the_results": {"notes": ["By Löwdin's projections, Cu1's d orbitals hold 9.76 electrons, and dxy + dx²−y² − (dxz + dyz)/2 − dz² is +0.04, with z along the axis of Vzz; Cu2's d orbitals hold 9.76 electrons, and dxy + dx²−y² − (dxz + dyz)/2 − dz² is +0.03, with z along the axis of Vzz. These counts move charge from anions to cations, so they compare only between sites with like neighbours, and to about 0.03 electron. A positive imbalance makes Vzz more positive, but uneven p orbitals, which aren't counted, often outweigh it."]}, "run_times": {"this_property": ["r²SCAN single point with electric field gradients (8 atoms, 240 k-points): 45 s on 4 vCPUs (AMD EPYC).", "r²SCAN single point (8 atoms, 240 k-points): 59 s on 4 vCPUs (AMD EPYC).", "Together these used 6.9 vCPU-minutes."]}}